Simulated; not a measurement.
{"formula": "CsAu2PSe4", "space_group": "I222", "property": "Bader charges", "method": {"name": "r²SCAN+rVV10, with Bader's analysis of the density", "program": "our DFT code", "known_error": "In our tests on over 100 crystals, our DFT code's and VASP's mean charges of an element differed by 0.01 e in the median, and by about 0.3 e at most, in perchlorates, where our DFT code's match a calculation with all the electrons."}, "notes": ["A Bader charge is not an oxidation state: in a salt it's usually smaller, and in an alloy it also counts how the atoms share the space.", "Our own script averages the atoms' charges, and gives any maximum of the density on a bond between two like atoms of a non-metal or metalloid to those atoms.", "The values leave out spin–orbit coupling.", "The remaining notes are on the crystal's structure and ground state.", "The gap in r²SCAN+rVV10 is typically 20 to 30% too narrow, by our tests."], "values": {"mean_charges_e": {"Cs": 0.81, "Au": -0.01, "P": 0.5, "Se": -0.32}, "mean_basin_volumes_Å3": {"Cs": 37.3, "Au": 29.3, "P": 15.1, "Se": 31.3}}, "structure": {"cell": {"a": 6.383, "b": 8.347, "c": 8.972}, "sites": [["Cs", "2a", 0, 0, 0], ["Au", "4j", 0, 0.5, 0.1663], ["P", "2c", 0, 0, 0.5], ["Se", "8k", 0.1875, 0.165, 0.3557]], "relaxed_in": "r²SCAN+rVV10", "starting_structure": "a calculated one from the Alexandria database"}, "ground_state": {"method": "r²SCAN+rVV10", "program": "our DFT code", "energy_above_hull_meV_per_atom": 48, "magnetic_order": "none"}, "run_times": {"this_property": ["Our DFT code, r²SCAN+rVV10 single point with Bader charges (8 atoms, 192 k-points): 38 s on 4 vCPUs (Intel Xeon)."]}}